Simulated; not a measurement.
{"formula": "LaAgZn", "space_group": "C2/m", "property": "relaxed structure and formation energy", "method": {"name": "r²SCAN", "program": "dft", "known_error": "On alloys and other crystals with few anions or none in our tests, it missed measured formation enthalpies by 0.05 eV per atom and volumes by 1.5% on average. Its competing phases and elements may have used any of our builds. Put on one zero, their energies agreed within 0.13 meV per atom in nine of ten, but about one magnetic run in fifty ended in another state."}, "notes": ["A learned potential took the relaxation's first steps, and DFT finished it. No distortion of lower symmetry was looked for, except any that an order of spins or orbitals brings, so the crystal may be unstable against one.", "The hull is built from a list of measured and predicted phases of these elements, in the same method. Most of those were relaxed by a learned potential and then loosely by DFT, which in a few left the potential's cell as it was.", "In our tests the cohesive energies of 22 transition metals missed by 0.4 eV per atom on average, and a compound carries its elements' errors in proportion.", "The states at the Fermi level are averaged over about 0.1 eV.", "The formation energy is relative to double hcp La, fcc Ag and hcp Zn."], "values": {"formation_energy_eV_per_atom": -0.342, "energy_above_hull_meV_per_atom": 11, "cohesive_energy_eV_per_atom": 3.1, "band_gap_eV": 0.0, "states_at_fermi_level_per_eV_per_atom": 0.69, "unenhanced_sommerfeld_coefficient_mJ_per_K2_per_mol_of_atoms": 1.63, "density_g_per_cm3": 7.41, "volume_Å3_per_atom": 23.3, "magnetic_order": "none", "dimensions_of_bonding": 3, "is_polar": false, "nearest_neighbours_Å": {"Zn–Zn": 2.64, "Ag–Zn": 2.71, "La–Ag": 3.18}, "neighbours": {"La": "6 Ag at 3.18 to 3.42 Å, 6 Zn at 3.24 to 3.38 Å and 2 La at 3.66 and 3.79 Å", "Ag": "3 Zn (2 at 2.71 and 1 at 3.01 Å), 1 Ag at 2.88 Å and 6 La at 3.18 to 3.42 Å", "Zn": "1 Zn at 2.64 Å, 3 Ag (2 at 2.71 and 1 at 3.01 Å) and 6 La at 3.24 to 3.38 Å"}, "lowest_mixture_of_other_formulas": [{"formula": "LaAg2", "space_group": "Imma", "share_of_atoms": 0.5, "formation_energy_eV_per_atom": -0.3, "structure_is_from": "the Materials Project"}, {"formula": "LaZn2", "space_group": "Imma", "share_of_atoms": 0.5, "formation_energy_eV_per_atom": -0.4, "structure_is_from": "the Materials Project"}], "energy_above_that_mixture_meV_per_atom": 8}, "structure": {"cell": {"a": 10.741, "b": 4.741, "c": 7.376, "beta": 131.88}, "sites": [["La", "4i", 0.0326, 0, 0.2863], ["Ag", "4i", 0.3262, 0, 0.28], ["Zn", "4i", 0.3391, 0, 0.8849]], "relaxed_in": "r²SCAN", "before_relaxation": {"source": "a calculated one from the Alexandria database", "space_group": "C2/m", "cell": {"a": 10.86, "b": 4.767, "c": 7.285, "beta": 131.2}, "sites": [["La", "4i", 0.028, 0, 0.2815], ["Ag", "4i", 0.3267, 0, 0.2874], ["Zn", "4i", 0.339, 0, 0.8797]]}}, "notes_on_the_results": {"notes": ["The crystal lies 11 meV per atom above another structure of this formula, one built by analogy with a form of CeAgGa, in space group Imm2. That structure has a formation energy of −0.352 eV per atom and 23.2 Å³ per atom, and is listed with 6 atoms in its primitive cell. On its own mesh of k-points, that structure's gap is zero in r²SCAN.", "No lower state came from starting with parallel or opposed spins."]}, "run_times": {"relaxation_and_ground_state": ["The learned potential PET-MAD, first guess at the structure, which DFT may not use (6 atoms): 18 s on 4 vCPUs (AMD EPYC).", "r²SCAN single point, 7 runs (6 atoms): from 13 s (256 k-points, light settings) to 54 s (256 k-points, spin-polarised, light settings) on 4 vCPUs (Intel Xeon), summing to 3.4 min.", "r²SCAN single point, 4 runs (12 atoms, 128 k-points, spin-polarised, light settings): 15 to 28 s each on 16 vCPUs (Intel Xeon), summing to 83 s.", "r²SCAN relaxation (6 atoms, 288 k-points, 6 steps): 17 s on 16 vCPUs (Intel Xeon).", "r²SCAN single point with band energies (6 atoms, 360 k-points, bands at 404 k-points): 21 s on 16 vCPUs (Intel Xeon).", "Together these used 47 vCPU-minutes."]}}